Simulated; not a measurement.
{"formula": "Co5Ni", "space_group": "Cmmm", "property": "relaxed structure and formation energy", "method": {"name": "r²SCAN", "program": "dft", "known_error": "On magnetic metals in our tests, it missed measured formation enthalpies by 0.08 eV per atom and volumes by 2% on average. Its competing phases and elements may have used any of our builds. Put on one zero, their energies agreed within 0.13 meV per atom in nine of ten, but about one magnetic run in fifty ended in another state."}, "notes": ["A learned potential took the relaxation's first steps, and DFT finished it. No distortion of lower symmetry was looked for, except any that an order of spins or orbitals brings, so the crystal may be unstable against one.", "The hull is built from a list of measured and predicted phases of these elements, in the same method. Most of those were relaxed by a learned potential and then loosely by DFT, which in a few left the potential's cell as it was.", "In our tests the cohesive energies of 22 transition metals missed by 0.4 eV per atom on average, and a compound carries its elements' errors in proportion.", "The states at the Fermi level are averaged over about 0.1 eV.", "A label such as Co1 counts that element's sites, in the structure's order.", "The formation energy is relative to ferromagnetic fcc Co (lower in r²SCAN than its usual form) and ferromagnetic fcc Ni.", "r²SCAN puts the magnetic metals Cr, Fe and Co too low in energy beside many of their compounds, so one that has been made can seem unstable, most of all where that element is among its competing phases. In our tests, the formation energies of CoSb, Co₂P, Zr₂Co, HfCo₂, FeGe, FeSi and Cr₃Si lay about 0.1 to 0.2 eV per atom above measured ones, but those of Pt's alloys with Cr or Fe (CrPt₃, FePt, FePt₃ and Fe₃Pt) lay about as far below.", "r²SCAN can give a metal moments that are too large, or that the real one lacks, and can choose the wrong order."], "structure": {"cell": {"a": 3.504, "b": 10.471, "c": 3.518}, "sites": [["Co", "2a", 0, 0, 0], ["Co", "4i", 0, 0.3336, 0], ["Co", "4j", 0, 0.1668, 0.5], ["Ni", "2c", 0.5, 0, 0.5]], "relaxed_in": "r²SCAN", "before_relaxation": {"source": "a calculated one from the Alexandria database", "space_group": "Cmmm", "cell": {"a": 3.524, "b": 10.495, "c": 3.53}, "sites": [["Co", "2a", 0, 0, 0], ["Co", "4i", 0, 0.3334, 0], ["Co", "4j", 0, 0.1671, 0.5], ["Ni", "2c", 0.5, 0, 0.5]]}}, "values": {"formation_energy_eV_per_atom": 0.006, "energy_above_hull_meV_per_atom": 20, "cohesive_energy_eV_per_atom": 4.71, "band_gap_eV": 0.0, "states_at_fermi_level_per_eV_per_atom": 0.83, "unenhanced_sommerfeld_coefficient_mJ_per_K2_per_mol_of_atoms": 1.95, "density_g_per_cm3": 9.09, "volume_Å3_per_atom": 10.76, "magnetic_order": "ferromagnetic", "kind_of_order_is_decided_in_this_method": true, "net_moment_μB_per_formula_unit": 9.95, "dimensions_of_bonding": 3, "is_polar": false, "nearest_neighbours_Å": {"Co–Co": 2.47, "Co–Ni": 2.47}, "neighbours": {"Co1": "8 Co (4 at 2.47 and 4 at 2.48 Å) and 4 Ni at 2.48 Å [cuboctahedron]", "Co2": "10 Co (2 at 2.47 and 8 at 2.48 Å) and 2 Ni at 2.48 Å [cuboctahedron]", "Co3": "10 Co (2 at 2.47 and 8 at 2.48 Å) and 2 Ni at 2.47 Å [cuboctahedron]", "Ni": "12 Co (4 at 2.47 and 8 at 2.48 Å) [cuboctahedron]"}, "shortest_distances_of_other_pairs_Å": {"Ni–Ni": 3.5}, "lowest_mixture_of_other_formulas": [{"formula": "Co3Ni", "space_group": "P6_3/mmc", "share_of_atoms": 0.667, "formation_energy_eV_per_atom": -0.021, "structure_is_from": "the Materials Project"}, {"formula": "Co", "share_of_atoms": 0.333}], "energy_above_that_mixture_meV_per_atom": 20}, "notes_on_the_results": {"notes": ["Another structure of this formula, one from Alexandria in space group P-62m, lies 3 meV per atom above the crystal, which counts as a tie, and its volume is about 2% smaller."]}, "run_times": {"relaxation_and_ground_state": ["The learned potential PET-OMat, first guess at the structure, which DFT may not use (6 atoms): 7 s on 4 vCPUs (AMD EPYC).", "r²SCAN single point, 22 runs: from 9 s (6 atoms, 672 k-points, light settings) to 51 s (6 atoms, 672 k-points, spin-polarised, light settings) on 4 vCPUs (AMD EPYC), summing to 11 min.", "r²SCAN single point, 14 runs (12 atoms, spin-polarised): from 10 s (384 k-points, light settings) to 36 s (378 k-points, light settings) on 16 vCPUs (AMD EPYC), summing to 4.0 min.", "r²SCAN relaxation, 6 runs (spin-polarised): from 15 s (6 atoms, 576 k-points, 7 steps) to 55 s (12 atoms, 288 k-points, 8 steps) on 16 vCPUs (AMD EPYC), summing to 2.8 min.", "r²SCAN single point with band energies (6 atoms, 1,344 k-points, bands at 532 k-points, spin-polarised): 26 s on 16 vCPUs (AMD EPYC).", "Together these used 2.6 vCPU-hours."]}}